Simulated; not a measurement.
{"formula": "YPdSb2", "space_group": "P4/nmm", "property": "Bader charges", "method": {"name": "r²SCAN, with Bader's analysis of the density", "program": "our DFT code", "known_error": "In our tests on over 100 crystals, our DFT code's and VASP's mean charges of an element differed by 0.01 e in the median, and by about 0.3 e at most, in perchlorates, where our DFT code's match a calculation with all the electrons."}, "notes": ["Sites are numbered by element in the order of the structure's list, and are given only where an element's atoms differ by 0.05 e or more.", "A Bader charge is not an oxidation state: in a salt it's usually smaller, and in an alloy it also counts how the atoms share the space.", "Our own script averages the atoms' charges, and gives any maximum of the density on a bond between two like atoms of a non-metal or metalloid to those atoms.", "Electrons between the atoms, as in an electride, count as an atom's unless the density has a maximum there.", "The values leave out spin–orbit coupling."], "values": {"mean_charges_e": {"Y": 1.7, "Pd": -0.65, "Sb": -0.53}, "charges_of_unlike_sites_e": {"Sb1": -0.65, "Sb2": -0.4}, "mean_basin_volumes_Å3": {"Y": 16.2, "Pd": 19.7, "Sb": 29.1}}, "structure": {"origin_choice": 2, "cell": {"a": 4.426, "c": 9.611}, "sites": [["Y", "2c", 0.25, 0.25, 0.2486], ["Pd", "2a", 0.75, 0.25, 0], ["Sb", "2b", 0.75, 0.25, 0.5], ["Sb", "2c", 0.25, 0.25, 0.8407]], "relaxed_in": "r²SCAN", "starting_structure": "a calculated one from the Alexandria database"}, "ground_state": {"method": "r²SCAN", "program": "our DFT code", "energy_above_hull_meV_per_atom": 73, "magnetic_order": "none"}, "run_times": {"this_property": ["Our DFT code, r²SCAN single point with Bader charges (8 atoms, 486 k-points): 19 s on 4 vCPUs (AMD EPYC)."]}}